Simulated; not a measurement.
{"formula": "RbCaCdCl5", "space_group": "C2/c", "property": "spin–orbit splittings at the band edges", "method": {"name": "r²SCAN with spin–orbit coupling", "program": "dft", "known_error": "In our tests on 11 semiconductors with no atom heavier than tellurium, r²SCAN's split-off energies were typically 5% under the measured ones (in Carrier and Wei, arXiv:cond-mat/0403409), while its gaps are usually too narrow, and its spin splittings have had only one test against measurement (Sakano et al., arXiv:1205.3005)."}, "notes": ["The bands, and so the gap, were made self-consistent with spin–orbit coupling, with no atom moved.", "The crystal has an inversion, which with time reversal keeps every level twofold, so no band's spins are split.", "The remaining notes are on the crystal's structure and ground state.", "The gap of a halide in r²SCAN+rVV10 is typically 25 to 35% too narrow, by our tests."], "values": {"r²SCAN_gap_without_the_coupling_eV": 4.72, "r²SCAN_gap_with_the_coupling_eV": 4.71, "valence_top_at": "Γ", "conduction_bottom_at": "Γ", "valence_spin_splitting_meV": 0, "valence_spin_splitting_coefficient_α_eV_Å": 0, "conduction_spin_splitting_meV": 0, "conduction_spin_splitting_coefficient_α_eV_Å": 0}, "structure": {"cell": {"a": 8.875, "b": 12.19, "c": 9.742, "beta": 111.35}, "sites": [["Rb", "4e", 0, 0.3446, 0.25], ["Ca", "4a", 0, 0, 0], ["Cd", "4e", 0, 0.6825, 0.25], ["Cl", "4e", 0, 0.0818, 0.25], ["Cl", "8f", 0.118, 0.2052, 0.6043], ["Cl", "8f", 0.1836, 0.4356, 0.9496]], "relaxed_in": "r²SCAN+rVV10", "starting_structure": "a calculated one from the Alexandria database"}, "ground_state": {"method": "r²SCAN+rVV10", "program": "dft", "energy_above_hull_meV_per_atom": 60, "magnetic_order": "none"}, "notes_on_the_results": {"notes": ["Without the coupling, neither edge is a threefold level that lies clear of the other bands, so no split-off energy is given."]}, "run_times": {"this_property": ["r²SCAN single point (16 atoms, 3×3×3 k-mesh): 11 s on 4 vCPUs (Intel Xeon).", "r²SCAN single point (16 atoms, 84 k-points): 6 s on 16 vCPUs (AMD EPYC).", "r²SCAN single point with band energies (16 atoms, 3×3×3 k-mesh, bands at 55 k-points): 14 s on 16 vCPUs (Intel Xeon).", "r²SCAN single point with band energies (16 atoms, 3×3×3 k-mesh, bands at 5 k-points): 17 s on 4 vCPUs (Intel Xeon).", "r²SCAN+SOC single point with band energies (16 atoms, 3×3×3 k-mesh, with a search for the band edges over many further k-points): 19 s on 16 vCPUs (Intel Xeon).", "Together these used 12 vCPU-minutes."]}}